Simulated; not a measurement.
{"formula": "In6Ga", "space_group": "C2/m", "property": "plasma frequency and Fermi velocity", "method": {"name": "r²SCAN", "program": "The DFT code and BoltzTraP2 26.3.1", "known_error": "In our tests on 28 metals, its plasma frequencies missed the measured ones by 13% in the median and were mostly too high, most of all in the magnets Fe and FeSn, at 1.7 and 2.6 times the measured."}, "notes": ["BoltzTraP2 interpolated the bands from 13939 irreducible k-points. The sums over the Fermi surface are at 300 K, without spin–orbit coupling. The plasma frequency is Drude's, unscreened. All electrons are taken to have one mean free path λ, which isn't calculated. Correlations that make electrons heavier are left out."], "caution": "The crystal's structure or ground state is in some doubt; see the notes after the results.", "structure": {"cell": {"a": 10.078, "b": 5.559, "c": 8.967, "beta": 134.44}, "sites": [["In", "4i", 0.1386, 0, 0.4049], ["In", "4i", 0.2901, 0, 0.8459], ["In", "4i", 0.4125, 0, 0.2742], ["Ga", "2a", 0, 0, 0]], "relaxed_in": "r²SCAN", "starting_structure": "a calculated one from the Alexandria database"}, "values": {"plasma_frequency_eV": 8.79, "rms_fermi_velocity_1e5_m_per_s": 12.7, "resistivity_times_mean_free_path_1e-16_ohm_m2": 8.54, "lowest_plasma_frequency_eV": 8.34, "highest_plasma_frequency_eV": 9.12, "resistivity_times_mean_free_path_along_best_axis_1e-16_ohm_m2": 8.07, "resistivity_times_mean_free_path_along_worst_axis_1e-16_ohm_m2": 9.23}, "ground_state": {"method": "r²SCAN", "program": "dft", "energy_above_hull_meV_per_atom": 43, "magnetic_order": "none"}, "notes_on_the_results": {"notes": ["The plasma frequency is 9.12 eV at 14° from a, 8.90 along b and 8.34 at 14° from the normal to the ab plane, with a root mean square of 8.79. On their own k-mesh, these sums have 0.47 states per eV and atom at the Fermi level.", "The resistivity times λ is 8.07 × 10⁻¹⁶ Ω m² at 10° from a, 8.41 along b and 9.23 at 10° from the normal to the ab plane, with a harmonic mean of 8.54.", "The remaining notes are on the crystal's structure and ground state.", "The crystal's relaxation moved far from the starting structure."]}, "run_times": {"this_property": ["r²SCAN single point with band energies, 18 runs (7 atoms, 240 k-points): from 10 s (bands at 116 k-points) to 50 s (bands at 2,324 k-points) on 16 vCPUs (AMD EPYC), summing to 8.8 min.", "BoltzTraP2, band interpolation and Boltzmann transport, 4 runs (7 atoms): from 12 s (7 bands, 116 irreducible k-points) to 38 s (8 bands, 2,496 irreducible k-points) on 4 vCPUs (Intel Xeon), summing to 82 s.", "BoltzTraP2, band interpolation and Boltzmann transport, 2 runs (7 atoms, 8 bands): 2.2 min (7,012 irreducible k-points) and 11 min (13,939 irreducible k-points) on 32 vCPUs.", "Together these used 9.6 vCPU-hours."]}}